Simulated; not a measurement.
{"series": "Si3H8* + F* → SiH3SiH2SiH2* + HF* on CsCl-type RuSi(110)", "what_changes": "the layer that covers the face", "about": "These values are gathered from the members' own records, and the series may have further members that aren't given here. A pair of members is compared in the methods that have both. The methods disagree on it if two put it in opposite orders, each by more than any stated margin, and it's otherwise too close to tell if one is within that margin. Signs are counted likewise. A percentage is null where the mean size is within the margin. Agreement between methods doesn't show that they're right.", "quantities": [{"quantity": "the top above the reactants, in eV", "methods_and_checks": ["Plane-wave PAW DFT. rev-vdW-DF2 made the structures and vibrations, from starts that learned potentials proposed, and r²SCAN+rVV10, optB88-vdW and RPBE are single points on those structures. optB88-vdW is close kin to rev-vdW-DF2, so their agreement shows little. RPBE has no dispersion, so it binds large fragments too weakly, to the slab and to each other. A star marks what is adsorbed. Energies are electronic, with no zero-point energy unless they say so. PET-MAD ran with D3 dispersion. A covered cell keeps its whole layer, and no barrier to getting through that is counted. Against 15 barriers of small molecules on Ru, Rh, Ir and NiAl, derived from measurements (three are those of functionals that match molecular beams, one of them RPBE), the mean absolute error was 0.41 eV (46% of the mean size) in rev-vdW-DF2, 0.50 (55%) in r²SCAN+rVV10, 0.35 (39%) in optB88-vdW and 0.16 (18%) in RPBE. On average rev-vdW-DF2 put the 7 from the gas 0.56 eV (77%) too low, the 5 splittings on the surface 0.29 eV (31%) too low and the 3 recombinations 0.28 eV (22%) too high. In rev-vdW-DF2, 29 differences between them of over 0.2 eV (0.87 on average) were 58% off, and 86% had the right sign. So rev-vdW-DF2 missed our pass mark (0.2 eV and 25%, with differences under 50% off and 85% right in sign). RPBE met it. Trends between faces are barely tested. No measured case had a halogen, a precursor or a large ligand, or was on Mo or a silicide. That check is of clean faces. Among spectators only two values were checked, water's binding among O on Ru and CO's barrier to burning among O on Rh (with 0.44 of a layer, against the measured 0.5), and the mean absolute error was 0.18 eV (20% of the mean size) in rev-vdW-DF2, 0.33 (37%) in r²SCAN+rVV10, 0.18 (21%) in optB88-vdW and 0.27 (30%) in RPBE. These are too few for a pass."], "members": [{"member": "none", "rev-vdW-DF2": 1.33, "r²SCAN+rVV10": 1.49, "optB88-vdW": 1.46, "RPBE": 1.39}, {"member": "F*, 12 in the cell, or 12.3 a nm²", "note": "Its own record lists doubts. ", "r²SCAN+rVV10": 1.0, "optB88-vdW": 2.47, "RPBE": 2.74}]}]}